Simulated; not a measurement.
{"formula": "LaNi4Sb2", "space_group": "P4_2/mnm", "property": "optical response and colour of a metal", "method": {"name": "r²SCAN", "program": "dft", "known_error": "In our tests on 21 metals, its reflectance near 633 nm missed the measured one by 4 percentage points in the median, but by 19 to 28 in copper, TiN and AuAl₂, and in an earlier test by 38 in VN."}, "notes": ["The spectrum is that of independent particles, without local fields or spin–orbit coupling. The free electrons' damping isn't calculated, but taken as 0.1 eV. The transitions between bands are smeared by 0.1 eV, and their lifetimes, which would smooth peaks and dips, are left out.", "A reflectance is a flat surface's at normal incidence, and the colour is that of its mirror reflection in daylight. They and ε are means over polarisations. The film is free-standing and has that mean ε, and the sunlight is AM1.5G. The sphere is far smaller than the wavelength, and a value for a range is a mean over photon energy.", "r²SCAN misplaces the f levels of La, so the transitions from or to them are unreliable.", "The lowest plasmon is taken as the first energy at which ε₁ rises through zero with an ε₂ under 2, or under 5 if that zero is sharp. The strongest peak of energy loss can lie far higher. Over 8 eV ε₁ often grazes zero, so the plasmon can be many eV wide, and another zero could have counted. Its energy hasn't been tested against measurement."], "values": {"unscreened_plasma_energy_of_free_electrons_eV": 2.97, "least_unscreened_plasma_energy_over_polarisations_eV": 2.86, "polarisation_of_plasmon_and_onset": "along c", "lowest_plasmon_eV": 15.19, "interband_onset_eV": null, "reflectance_percent": {"450 nm": 43, "550 nm": 48, "633 nm": 51, "650 nm": 51}, "permittivity_at_633_nm": {"ε1": -0.41, "ε2": 16}, "interband_ε2": {"0.5 eV": 69, "0.75 eV": 42, "1 eV": 24, "1.25 eV": 21, "1.5 eV": 20, "2 eV": 16, "3 eV": 9.9, "5 eV": 9.3}, "plasmonic_quality_−ε1/ε2_at_633_nm": 0.03, "colour_CIELAB": {"L*": 75, "a*": 1, "b*": 5, "C*": 5}, "sunlight_absorbed_by_an_opaque_piece_percent": 47, "daylight_through_a_10_nm_film_percent": 31, "width_of_hyperbolic_range_eV": 0.0, "absorption_of_a_small_sphere_in_water_um2_per_um3": {"400 to 700 nm": 19, "700 to 1350 nm": 6.7}, "mean_interband_ε2_from_800_to_2500_nm": 32}, "structure": {"cell": {"a": 7.786, "c": 3.959}, "sites": [["La", "2a", 0, 0, 0], ["Ni", "8i", 0.1375, 0.5834, 0], ["Sb", "4f", 0.2786, 0.2786, 0]], "relaxed_in": "r²SCAN", "starting_structure": "a guess, made by putting other elements into a structure that a learned potential had relaxed, and scaling its cell"}, "ground_state": {"method": "r²SCAN", "program": "dft", "energy_above_hull_meV_per_atom": 155, "magnetic_order": "none"}, "notes_on_the_results": {"notes": ["The free electrons' plasma energy is 2.97 eV (2.9 across c and 3.2 along c). The plasmon is given for light polarised along c, where the crystal conducts best. That polarisation's ε₁ first rises through zero at 1.16 eV, but with an ε₂ of 17 that is too damped to count as a plasmon. The lowest zero that is sharp, or has little loss, is the plasmon at 15.19 eV.", "For light polarised along c, the ε₂ of the transitions between bands is already over 1 at 0.3 eV, the lowest energy that is looked at, so no onset is given. A clear window, in which it stays under 1 just above the plasmon, is looked for only where the plasmon lies under 5 eV.", "At 633 nm, by axis, ε is −1.4 + 18i across c and 1.5 + 13i along c. Depending on the polarisation, it reflects 53% across c and 45% along c, a contrast of 8 points.", "The absorption of a small sphere of it in water has no strong, clear peak between 0.5 and 5 eV, but rises to 47 μm² per μm³ by 5 eV. The sphere's plasmon needs ε₁ near −3.5 and a small ε₂.", "From 1.78 eV to 2.40 eV, ε₁ is negative for one polarisation and positive for another, and that is the widest of several such stretches. But to count as hyperbolic it has to be larger in size than ε₂ in both, and no such range is 0.05 eV wide. Within that stretch it comes nearest at 2.20 eV, where ε is −1.7 + 15i across c and 3.6 + 14i along c."]}, "run_times": {"this_property": ["r²SCAN single point with independent-particle optics (14 atoms, 252 k-points, 63-point k-mesh for the optics, 251 bands, k·p interpolation between the k-points): 5.0 min on 4 vCPUs (Intel Xeon)."]}}